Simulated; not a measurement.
{"formula": "Sr2SnGe3", "space_group": "Pnma", "property": "Bader charges", "method": {"name": "r²SCAN, with Bader's analysis of the density", "program": "our DFT code", "known_error": "In our tests on over 100 crystals, our DFT code's and VASP's mean charges of an element differed by 0.01 e in the median, and by about 0.3 e at most, in perchlorates, where our DFT code's match a calculation with all the electrons."}, "notes": ["Sites are numbered by element in the order of the structure's list, and are given only where an element's atoms differ by 0.05 e or more.", "A Bader charge is not an oxidation state: in a salt it's usually smaller, and in an alloy it also counts how the atoms share the space.", "Our own script averages the atoms' charges, and gives any maximum of the density on a bond between two like atoms of a non-metal or metalloid to those atoms.", "Electrons between the atoms, as in an electride, count as an atom's unless the density has a maximum there.", "The values leave out spin–orbit coupling."], "values": {"mean_charges_e": {"Sr": 1.37, "Sn": -0.01, "Ge": -0.91}, "charges_of_unlike_sites_e": {"Ge1": -0.93, "Ge2": -0.92, "Ge3": -0.88}, "mean_basin_volumes_Å3": {"Sr": 20.5, "Sn": 28.2, "Ge": 31.5}}, "structure": {"cell": {"a": 7.184, "b": 4.74, "c": 19.232}, "sites": [["Sr", "4c", 0.1634, 0.25, 0.084], ["Sr", "4c", 0.1904, 0.25, 0.2964], ["Sn", "4c", 0.4565, 0.25, 0.9338], ["Ge", "4c", 0.1336, 0.25, 0.6935], ["Ge", "4c", 0.2305, 0.25, 0.4653], ["Ge", "4c", 0.486, 0.25, 0.6876]], "relaxed_in": "r²SCAN", "starting_structure": "a calculated one from the Alexandria database"}, "ground_state": {"method": "r²SCAN", "program": "our DFT code", "energy_above_hull_meV_per_atom": 65, "magnetic_order": "none"}, "run_times": {"this_property": ["Our DFT code, r²SCAN single point with Bader charges (24 atoms, 140 k-points): 37 s on 16 vCPUs (Intel Xeon)."]}}